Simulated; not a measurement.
{"formula": "Sb2Se3", "space_group": "Pnma", "property": "a dopant's or impurity's charge states, levels and formation energy", "of": {"defect": "interstitial Au"}, "series": ["Guests between the atoms in Sb2Se3 (Pnma)", "Au between the atoms in different crystals"], "results": {"r²SCAN+rVV10": {"method": {"name": "r²SCAN+rVV10 supercell at one k-point, searched from several starting structures in PBEsol, corrected for its size, and set against HSE06's band edges", "program": "VASP 6.6.1 for the supercells and the alignment of the band edges, and our DFT code for the host's permittivities, gap in HSE06 and competing phases, with our own scripts for the search, the relaxations and the size correction", "known_error": "As it's run here, against 10 measured levels of interstitials (all in Si or Ge), this method was 0.08 eV off on average, or 7% of the gap (18% at worst), where guessing mid-gap is 27% off. Any that it didn't find in the gap (2) count as at its edge. That passed our mark. As it's run here, against 33 measured levels of 4d and 5d metals on a site (21 in Si or Ge), this method was 0.18 eV off on average, or 14% of the gap (35% at worst), and mostly too high, where guessing mid-gap is 26% off. Any that it didn't find in the gap (5) count as at its edge. That passed our mark. The tests of the method as it's run here weren't blind: the calculation, and our rules for which values count, were refined after results on those cases had been seen, though nothing was fitted to them. Formation energies were checked only for 8 interstitial 3d metals in Si, and were 0.43 eV (16%) from measured ones on average, and mostly too low.", "formation_energies": "They are VASP's, and aren't shifted to our DFT code's, since no repeat in that code gave one. Only one of the host's elements is set by our DFT code's formation energy of the host. VASP's PAW files here are lighter, and on 247 binary compounds such files' formation energies differed from our DFT code's by 2% on average, but by up to 0.6 eV an ion in oxides."}, "values": {"stable_charges": null, "transition_levels": null, "formation_energy_with_fermi_level_at_valence_band_top_eV": null, "formation_energy_with_fermi_level_in_mid_gap_eV": null}}, "HSE06": {"method": {"name": "HSE06 supercell at one k-point, with the atoms relaxed from where r²SCAN+rVV10 left them after a search in PBEsol, and corrected for its size", "program": "Our DFT code, after the semilocal runs in VASP 6.6.1, with our own scripts for the search, the relaxations and the size correction", "known_error": "As it's run here, against 9 measured levels of interstitials (all in Si or Ge), this method was 0.13 eV off on average, or 12% of the gap (28% at worst), where guessing mid-gap is 26% off. Any that it didn't find in the gap (2) count as at its edge. That missed our pass mark, since it lacked over a fifth of the levels. It gave no value for 1 more. As it's run here, against 33 measured levels of 4d and 5d metals on a site (21 in Si or Ge), this method was 0.12 eV off on average, or 10% of the gap (32% at worst), and mostly too high, where guessing mid-gap is 26% off. Any that it didn't find in the gap (6) count as at its edge. That passed our mark. The tests of the method as it's run here weren't blind: the calculation, and our rules for which values count, were refined after results on those cases had been seen, though nothing was fitted to them."}, "values": {"stable_charges": null, "transition_levels": null}}, "DD-RSH-CAM": {"method": {"name": "DD-RSH-CAM supercell at one k-point, with the atoms relaxed from where r²SCAN+rVV10 left them after a search in PBEsol, and corrected for its size", "program": "Our DFT code, after the semilocal runs in VASP 6.6.1, with our own scripts for the search, the relaxations and the size correction", "known_error": "As it's run here, against 9 measured levels of interstitials (all in Si or Ge), this method was 0.23 eV off on average, or 20% of the gap (54% at worst), and mostly too high, where guessing mid-gap is 26% off. Any that it didn't find in the gap (2) count as at its edge. That missed our pass mark, since it lacked over a fifth of the levels. It gave no value for 1 more. As it's run here, against 31 measured levels of 4d and 5d metals on a site (21 in Si or Ge), this method was 0.17 eV off on average, or 13% of the gap (32% at worst), and mostly too high, where guessing mid-gap is 25% off. Any that it didn't find in the gap (6) count as at its edge. That passed our mark. It gave no value for 2 more. The tests of the method as it's run here weren't blind: the calculation, and our rules for which values count, were refined after results on those cases had been seen, though nothing was fitted to them."}, "values": {"stable_charges": null, "transition_levels": null}}}, "explaining_quantities": {"about": "These are for the first supercell, and the charges that came out stable, except those whose energy is only an estimate. Each functional relaxes from the last one's structure, and stops once it's predicted to gain under 8 meV more (16 in r²SCAN, after its first step), so distances may be a few hundredths of an Å off its own minimum, or still the last one's. One k-point can split bonds that should be equal, by as much as 6% for a soft centre in a narrow gap, and so a splitting of that size doesn't show a real distortion. A guest's move off its site may be false too. Orbitals are Kohn–Sham ones at the supercell's one k-point, which misses the band edges, and count from that functional's own valence-band top with no correction for the cell's charge, so they aren't transition levels. The nearest atoms needn't all be bonded.", "host_band_edges_on_r²SCAN+rVV10's_structure_with_the_mean_potentials_aligned": {"r²SCAN+rVV10": {"valence_band_top_eV": 0.0, "conduction_band_bottom_eV": 1.09}, "HSE06": {"valence_band_top_eV": -0.21, "conduction_band_bottom_eV": 1.21}}, "r²SCAN+rVV10": {"moments_and_shares": "within VASP's atomic spheres", "by_charge": {"+1": {"is_settled": false, "nearest_atoms_Å": {"Se": [2.39, 2.42], "Sb": [2.91, 2.95]}, "largest_move_of_a_host_atom_Å": 0.59, "the_cell's_moment_μB": 0, "highest_filled_orbital": {"eV": -0.04, "percent_on_the_guest": 8}, "lowest_empty_orbital": {"eV": 1.26, "percent_on_the_guest": 2}}, "-1": {"is_settled": false, "nearest_atoms_Å": {"Se": [2.68, 2.73, 2.76], "Sb": [2.69, 2.71, 3.14]}, "the_cell's_moment_μB": 0, "highest_filled_orbital": {"eV": 0.34, "percent_on_the_guest": 14}, "lowest_empty_orbital": {"eV": 1.31, "percent_on_the_guest": 1}}}}, "HSE06": {"moments_and_shares": "Hirshfeld's and Voronoi's, in our DFT code", "by_charge": {"+3": {"is_settled": false, "nearest_atoms_Å": {"Se": [2.51, 2.53, 2.53, 2.95], "Sb": [2.58]}, "largest_move_of_a_host_atom_Å": 0.79, "the_cell's_moment_μB": 0, "highest_filled_orbital": {"eV": -0.04, "percent_on_the_guest": 1}, "lowest_empty_orbital": {"eV": 1.04, "percent_on_the_guest": 15}}, "+1": {"is_settled": false, "nearest_atoms_Å": {"Se": [2.39, 2.42], "Sb": [2.93, 2.97]}, "largest_move_of_a_host_atom_Å": 0.57, "the_cell's_moment_μB": 0, "highest_filled_orbital": {"eV": -0.03, "percent_on_the_guest": 6}, "lowest_empty_orbital": {"eV": 1.7, "percent_on_the_guest": 1}}, "-1": {"is_settled": false, "nearest_atoms_Å": {"Se": [2.68, 2.73, 2.74], "Sb": [2.69, 2.73, 3.2]}, "largest_move_of_a_host_atom_Å": 0.52, "the_cell's_moment_μB": 0, "highest_filled_orbital": {"eV": 0.44, "percent_on_the_guest": 11}, "lowest_empty_orbital": {"eV": 1.71, "percent_on_the_guest": 0}}}}, "DD-RSH-CAM": {"moments_and_shares": "Hirshfeld's and Voronoi's, in our DFT code", "by_charge": {"+3": {"is_settled": false, "nearest_atoms_Å": {"Se": [2.53, 2.55, 2.56, 2.94], "Sb": [2.59]}, "largest_move_of_a_host_atom_Å": 0.79, "the_cell's_moment_μB": 0, "highest_filled_orbital": {"eV": -0.05, "percent_on_the_guest": 1}, "lowest_empty_orbital": {"eV": 0.89, "percent_on_the_guest": 14}}, "+1": {"is_settled": false, "nearest_atoms_Å": {"Se": [2.4, 2.43], "Sb": [2.95, 2.99]}, "largest_move_of_a_host_atom_Å": 0.57, "the_cell's_moment_μB": 0, "highest_filled_orbital": {"eV": -0.05, "percent_on_the_guest": 5}, "lowest_empty_orbital": {"eV": 1.62, "percent_on_the_guest": 1}}, "-1": {"is_settled": false, "nearest_atoms_Å": {"Se": [2.69, 2.75, 2.77], "Sb": [2.72, 2.75, 3.18]}, "the_cell's_moment_μB": 0, "highest_filled_orbital": {"eV": 0.44, "percent_on_the_guest": 11}, "lowest_empty_orbital": {"eV": 1.63, "percent_on_the_guest": 0}}}}}, "structure": {"host": {"relaxed_in": "r²SCAN+rVV10", "relaxed_by": "our DFT code", "cell": {"a": 12.011, "b": 3.989, "c": 11.609}, "sites": [["Sb", "4c", 0.0304, 0.25, 0.171], ["Sb", "4c", 0.3552, 0.25, 0.9615], ["Se", "4c", 0.0531, 0.25, 0.6286], ["Se", "4c", 0.2104, 0.25, 0.3061], ["Se", "4c", 0.3721, 0.25, 0.5542]], "starting_structure": "a measured one from the Crystallography Open Database"}, "defect_in_r²SCAN+rVV10": {"supercell_vectors_Å": [[0.0, 0.0, -11.609], [0.0, -11.966, 0.0], [-12.011, 0.0, 0.0]], "the_16_nearest_atoms_from_the_guest_by_charge_Å": {"+1, not settled": [["Se", 2.3, -0.04, 0.65], ["Se", -2.33, -0.12, -0.65], ["Sb", 0.73, 2.03, -1.95], ["Sb", 0.72, -2.14, -1.9], ["Se", -1.04, 1.92, 2.24], ["Se", -1.04, -2.07, 2.28], ["Se", -0.09, -0.05, -3.65], ["Sb", -3.3, 2.01, 0.8], ["Sb", -3.29, -2.21, 0.84], ["Se", 1.89, 3.91, 0.19], ["Se", -1.97, 3.87, -0.65], ["Sb", 2.98, 2.01, 2.55], ["Se", 1.87, -4.0, 0.18], ["Sb", -1.77, -0.07, 4.1], ["Sb", 2.99, -2.08, 2.59], ["Sb", 4.43, -0.01, -0.9]], "-1, not settled": [["Se", 1.04, 0.04, 2.47], ["Sb", 1.84, -1.84, -0.7], ["Sb", 1.84, 1.88, -0.64], ["Se", -1.88, -1.98, -0.03], ["Se", -1.84, 2.05, -0.04], ["Sb", -2.54, 0.04, -1.85], ["Se", 0.24, -2.0, -3.0], ["Se", 0.24, 2.11, -2.96], ["Se", 3.31, 0.02, -1.82], ["Se", -2.79, 0.07, 2.88], ["Se", 0.97, -3.87, 2.07], ["Sb", -0.09, -1.99, 4.06], ["Se", 0.98, 3.96, 2.05], ["Sb", -0.08, 2.09, 4.06], ["Sb", 1.4, 0.05, -4.46], ["Se", 4.1, -1.9, 1.21]]}}}, "notes": {"on all the methods": ["Charges from +3 to −1 were calculated, in a supercell of 60 atoms whose images lie 11.6 Å apart. There, at one mean-value k-point, away from Γ, VASP relaxed 37 defect structures with PBEsol, and then, with r²SCAN+rVV10, the best at each charge that the defect held. A relaxation stops, often at its first step in the second functional, once it is predicted to gain under 4 meV more in the first or 8 meV in the second (16 after its first step), and that gain is counted. One that runs out of steps may have up to 50 meV left. The size correction (after Kumagai and Oba) uses a static permittivity of 13 to 109 by axis.", "Only its likeliest places were calculated, so a lower one may have been missed.", "A guest that takes a host atom's site, and leaves that atom between the others, can count as this defect too, but the search often misses such forms. The values aren't compared with those of the two as separate defects, which may cost less.", "Only the nearest neighbours are listed, so longer bonds may be left out.", "Every value leaves out spin–orbit coupling, which in r²SCAN+rVV10 narrows the host's gap by 0.09 eV (8%). It is strong in the 5d shell of Au, so any level or spin that involves that shell is less sure.", "The host was relaxed with its symmetry kept. On a coarser k-mesh that both codes took, VASP's gap with the supercell's PAW files differs from our DFT code's in HSE06 by −0.030 eV (−2.1%), and in DD-RSH-CAM by −0.054 eV (−4.0%). The conduction-band bottom is set by our DFT code's gap, so depths below it from VASP's cells would change by as much against VASP's own.", "DD-RSH-CAM's share of exact exchange comes from the electronic permittivity in r²SCAN, and wasn't made self-consistent. Fitted to the screening in the random-phase approximation on r²SCAN's bands, its inverse range is 1.19 Å⁻¹.", "The search can miss a lower structure. In the quickest 59 settled defects of a random sample, twelve further random starting structures at each charge that they held lowered the least energy at some Fermi level by over 0.1 eV in 8, in r²SCAN's first supercell, and by up to 1.3 eV (26% of that gap). This record's search had no such random structures.", "These energies are the first supercell's alone, at one k-point. ", "To scale any error here, 0.1 eV is 7.1% of this crystal's gap in HSE06. The tests and other runs of ours that the methods' notes cite mostly used earlier builds of the programs."], "on r²SCAN+rVV10": ["The band edges are HSE06's, by our DFT code, 1.4 eV apart, with the top placed by VASP. Aligned by the mean electrostatic potential, HSE06's valence-band top lies 0.21 eV below r²SCAN+rVV10's, and its conduction-band bottom 0.12 eV above r²SCAN+rVV10's, whose gap is 1.09 eV with the supercell's settings. Unless it is said below, a deep level stays put while those edges move, so its depth changes by that edge's shift.", "The defect's levels aren't settled, since at a charge of +3 a rearrangement reached the far half of the cell. Started from the same rearrangement, the perfect supercell gains nothing that matters in PBEsol, so the rearrangement is the defect's own, and reaches too far for this cell.", "The study goes on without counting those runs of the defect, so none of the numbers below is settled. As the Fermi level rises through the gap, the defect's charge goes from +1 to −1. (+1/−1) lies 0.91 eV above the valence-band top and 0.50 eV below the conduction-band bottom. It takes more than one electron at once (negative U), and there the charge 0 lies 0.24 eV higher.", "At a charge of +1, it has 2 Se at 2.39 to 2.42 Å and 1 Sb at 2.91 Å. At a charge of −1, it has 3 Se at 2.68 to 2.76 Å and 3 Sb at 2.69 to 3.14 Å.", "Formation energy, not settled: 0.84 eV with the Fermi level in mid-gap (0.14 eV at the valence-band top and 0.55 eV at the conduction-band bottom), under the conditions of growth that favour the defect most, with a chemical potential, counted from the element at 0 K, of 0.00 eV for Au, in equilibrium with elemental Au.", "At a charge of 0 the defect can capture an electron from the conduction-band bottom, which frees 0.74 eV. Its luminescence isn't settled, since its levels aren't, so these numbers are only for information. The atoms then move, by 3.5 amu^½ Å in mass-weighted distance, and give 0.25 eV to phonons, so the emission peaks at 0.48 eV. Of that relaxation, 0.09 eV is the correction for the cell's size, mostly for the ions' polarisation beyond it. The motion and its forces are only those within the cell. By the forces that set off that motion, the phonons' mean energy is 16 meV, and so the Huang–Rhys factor is 16. That makes the band 0.15 eV wide at half its height in the cold, and 0.27 eV at 300 K. The two states' parabolas cross 0.23 eV up, which is the classical barrier to capture without light. Any error in HSE06's gap passes into these energies. This capture is at the level (0/−1), 0.67 eV above the valence-band top and 0.74 eV below the conduction-band bottom. That isn't among the levels above, since the state at a charge of 0 misses being stable by 0.24 eV where it comes nearest. In that state, with one unpaired electron and 58% of the atoms' spin on one Au, three Se and two Sb, it has 3 Se at 2.56 to 2.73 Å and 2 Sb at 2.78 Å.", "At a charge of +3 at least one starting structure didn't settle, or moved atoms too far out for this cell, and is left out. Where Au has a partly filled d or f shell, its levels are less sure, since r²SCAN misplaces such a shell.", "These further numbers aren't settled. A state at a charge of +3 isn't counted, since a rearrangement reached the far half of the cell. If it is counted, then by r²SCAN+rVV10's own states, at +3, +2, +1, 0 and −1, (+3/+1) lies 0.37 eV above the valence-band top.", "The chemical potentials rest on energies at 0 K in r²SCAN+rVV10, by our DFT code, of the elements, the host and any competing phases, each relaxed within its symmetry and searched for lower magnetic states in small cells. Those phases were picked from lists of known and predicted crystals by earlier calculations and learned potentials' estimates, so one may have been missed. Unmeasured cells that seem to be only the host with a little of the guest weren't counted."], "on HSE06": ["The defect's levels aren't settled, since at a charge of +3 a rearrangement reached the far half of the cell. Started from the same rearrangement, the perfect supercell gains nothing that matters in PBEsol, so the rearrangement is the defect's own, and reaches too far for this cell. The study goes on without counting those runs of the defect, so none of the numbers below is settled.", "Our DFT code then relaxed the perfect cell and six of the defect's structures in HSE06, on the same lattice but without dispersion forces. The perfect cell's atoms moved by up to 0.03 Å, which gained 0.14 eV, and the defect's structures were given the same moves beforehand. The valence-band top and the gap of 1.44 eV are HSE06's by our DFT code for the crystal's own cell, whose atoms were relaxed likewise, but on a k-mesh and with its symmetry kept. That widened the gap by 0.03 eV.", "At each structure's end our DFT code searched for a lower electronic state, with the net spin free. The atoms were held in that search, so it can miss a state that is lower only once they have moved. At a charge of +3 the state that counts is that search's, with no net spin, and lies 0.61 eV below the state with two unpaired electrons from which the search began, which is part of its gain on relaxing.", "As the Fermi level rises through the gap, the defect's charge goes from +3 to +1, then −1. (+3/+1) lies 0.45 eV above the valence-band top and 0.99 eV below the conduction-band bottom. It takes more than one electron at once, and there the charge +2 lies at most 0.45 eV higher (which is what a free hole adds to the charge of +1), so the size of any negative U isn't known. (+1/−1) lies 1.01 eV above the valence-band top and 0.43 eV below the conduction-band bottom. It takes more than one electron at once (negative U), and there the charge 0 lies 0.31 eV higher.", "Counting from the valence-band top, the study from r²SCAN+rVV10's energies, in HSE06's gap of 1.41 eV on r²SCAN's structure, has (+1/−1) at 0.91 eV.", "At a charge of +3, it has 4 Se at 2.51 to 2.95 Å and 1 Sb at 2.58 Å, and one Sb atom has moved 0.8 Å away from it. At a charge of +1, it has 2 Se at 2.39 to 2.42 Å. At a charge of −1, it has 3 Se at 2.68 to 2.74 Å and 3 Sb at 2.69 to 3.20 Å.", "The defect's own relaxation in HSE06 gained 0.64 eV at +3, 0.02 eV at +1, 0.02 eV at 0 and 0.05 eV at −1.", "At a charge of 0 the defect can capture an electron from the conduction-band bottom, which frees 0.74 eV. Its luminescence isn't settled, since its levels aren't, so these numbers are only for information. The atoms then move, by 4.1 amu^½ Å in mass-weighted distance, and give 0.32 eV to phonons, so the emission peaks at 0.42 eV. Of that relaxation, 0.09 eV is the correction for the cell's size, mostly for the ions' polarisation beyond it. The motion and its forces are only those within the cell. By the forces that set off that motion, the phonons' mean energy is 15 meV, and so the Huang–Rhys factor is 21. That makes the band 0.16 eV wide at half its height in the cold, and 0.31 eV at 300 K. The two states' parabolas cross 0.13 eV up, which is the classical barrier to capture without light. Any error in HSE06's gap passes into these energies. This capture is at the level (0/−1), 0.71 eV above the valence-band top and 0.74 eV below the conduction-band bottom. That isn't among the levels above, since the state at a charge of 0 misses being stable by 0.31 eV where it comes nearest. In that state, with one unpaired electron and 57% of the atoms' spin on one Au, three Se and two Sb, it has 3 Se at 2.57 to 2.74 Å and 2 Sb at 2.81 Å.", "At a charge of +3 at least one starting structure didn't settle, or moved atoms too far out for this cell, and is left out. Where Au has a partly filled d or f shell, its levels are less sure, since its starting structures and spins come from semilocal functionals, and a hybrid too can misplace such a shell.", "These further numbers aren't settled. Another state at a charge of +3 isn't counted, since a rearrangement reached the far half of the cell before the hybrid's own relaxation. A state at a charge of +2 isn't counted, since a carrier is held only weakly or loosely, and a distortion that wasn't calculated might trap it. If they are counted, then by HSE06's own states, at +3, +2, +1, 0 and −1, the uncounted state at a charge of +3 misses being stable by 0.13 eV, and the uncounted state at a charge of +2 misses being stable by 0.31 eV. The energy of so spread a hole depends on the cell. At its one k-point, the perfect crystal's highest filled level lies 0.12 eV below the valence-band top, and the hole gains up to 0.08 eV by exchange with itself."], "on DD-RSH-CAM": ["The defect's levels aren't settled, since at a charge of +3 a rearrangement reached the far half of the cell. Started from the same rearrangement, the perfect supercell gains nothing that matters in PBEsol, so the rearrangement is the defect's own, and reaches too far for this cell. The study goes on without counting those runs of the defect, so none of the numbers below is settled.", "Our DFT code then relaxed the perfect cell and six of the defect's structures in DD-RSH-CAM, on the same lattice but without dispersion forces. The perfect cell's atoms moved by up to 0.03 Å, which gained 0.07 eV, and the defect's structures were given the same moves beforehand. The valence-band top and the gap of 1.37 eV are DD-RSH-CAM's by our DFT code for the crystal's own cell, whose atoms were relaxed likewise, but on a k-mesh and with its symmetry kept. That widened the gap by 0.02 eV. DD-RSH-CAM's share of exact exchange falls from 100% at short range to 7% at long range, which is the inverse of the crystal's electronic permittivity, and is half way between at 0.4 Å.", "At each structure's end our DFT code searched for a lower electronic state, with the net spin free. The atoms were held in that search, so it can miss a state that is lower only once they have moved. At a charge of +3 the state that counts is that search's, with no net spin, and lies 0.49 eV below the state with two unpaired electrons from which the search began, which is part of its gain on relaxing.", "As the Fermi level rises through the gap, the defect's charge goes from +3 to +1, then −1. (+3/+1) lies 0.36 eV above the valence-band top and 1.01 eV below the conduction-band bottom. It takes more than one electron at once, and there the charge +2 lies at most 0.36 eV higher (which is what a free hole adds to the charge of +1), so the size of any negative U isn't known. (+1/−1) lies 0.97 eV above the valence-band top and 0.40 eV below the conduction-band bottom. It takes more than one electron at once (negative U), and there the charge 0 lies 0.26 eV higher.", "Counting from the valence-band top, the study from r²SCAN+rVV10's energies, in HSE06's gap of 1.4 eV, has (+1/−1) at 0.91 eV. That puts (+1/−1) 0.50 eV below HSE06's conduction-band bottom.", "At a charge of +3, it has 4 Se at 2.53 to 2.94 Å and 1 Sb at 2.59 Å, and one Sb atom has moved 0.8 Å away from it. At a charge of +1, it has 2 Se at 2.40 to 2.43 Å. At a charge of −1, it has 3 Se at 2.69 to 2.77 Å and 3 Sb at 2.72 to 3.18 Å.", "The defect's own relaxation in DD-RSH-CAM gained 0.52 eV at +3, 0.02 eV at +1, 0.02 eV at 0 and 0.03 eV at −1.", "At a charge of −1 the defect can capture a hole from the valence-band top, which frees 0.71 eV. Its luminescence isn't settled, since its levels aren't, so these numbers are only for information. The atoms then move, by 3.7 amu^½ Å in mass-weighted distance, and give 0.24 eV to phonons, so the emission peaks at 0.47 eV. Of that relaxation, 0.08 eV is the correction for the cell's size, mostly for the ions' polarisation beyond it. The motion and its forces are only those within the cell. By the forces that set off that motion, the phonons' mean energy is 14 meV, and so the Huang–Rhys factor is 17. That makes the band 0.14 eV wide at half its height in the cold, and 0.27 eV at 300 K. The two states' parabolas cross 0.23 eV up, which is the classical barrier to capture without light. Any error in DD-RSH-CAM's gap passes into these energies. This capture is at the level (0/−1), 0.71 eV above the valence-band top and 0.66 eV below the conduction-band bottom. That isn't among the levels above, since the state at a charge of 0 misses being stable by 0.26 eV where it comes nearest. In that state, with one unpaired electron and 55% of the atoms' spin on one Au, three Se and two Sb, it has 3 Se at 2.57 to 2.75 Å and 2 Sb at 2.83 Å.", "At a charge of +3 at least one starting structure didn't settle, or moved atoms too far out for this cell, and is left out. Where Au has a partly filled d or f shell, its levels are less sure, since its starting structures and spins come from semilocal functionals, and a hybrid too can misplace such a shell.", "These further numbers aren't settled. Another state at a charge of +3 isn't counted, since a rearrangement reached the far half of the cell before the hybrid's own relaxation. A state at a charge of +2 isn't counted, since a carrier is held only weakly or loosely, and a distortion that wasn't calculated might trap it. If they are counted, then by DD-RSH-CAM's own states, at +3, +2, +1, 0 and −1, the uncounted state at a charge of +3 misses being stable by 0.11 eV, and the uncounted state at a charge of +2 misses being stable by 0.22 eV. The energy of so spread a hole depends on the cell. At its one k-point, the perfect crystal's highest filled level lies 0.12 eV below the valence-band top, and the hole gains up to 0.11 eV by exchange with itself."]}, "run_times": ["HSE06 single point, with a search for lower states, in our DFT code, 2 runs (60 to 61 atoms): 190 to 1,031 s each on 8 vCPUs (Intel Xeon).", "HSE06 relaxation, with a search for lower states, in our DFT code, 8 runs (60 to 61 atoms): 407 to 4,088 s each on 8 vCPUs (AMD EPYC, Intel Xeon).", "HSE06 band edges of the host in our DFT code, 2 runs (20 atoms): 35 to 47 s each on 16 vCPUs (AMD EPYC).", "HSE06 relaxation of the host's own cell in our DFT code (20 atoms): 90 s on 8 vCPUs (AMD EPYC).", "DD-RSH-CAM single point, with a search for lower states, in our DFT code, 2 runs (60 to 61 atoms): 1,238 to 1,295 s each on 8 vCPUs (Intel Xeon).", "DD-RSH-CAM relaxation, with a search for lower states, in our DFT code, 8 runs (60 to 61 atoms): 625 to 5,474 s each on 8 vCPUs (Intel Xeon).", "DD-RSH-CAM band edges of the host in our DFT code, 2 runs (20 atoms): 53 to 59 s each on 16 vCPUs (AMD EPYC).", "DD-RSH-CAM relaxation of the host's own cell in our DFT code (20 atoms): 147 s on 8 vCPUs (AMD EPYC)."]}